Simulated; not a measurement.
{"formula": "Rb2CuCl3", "space_group": "Pnma", "property": "Seebeck coefficient against doping and temperature", "of": {"carriers": "holes"}, "method": {"name": "Boltzmann equation at a constant relaxation time, on r²SCAN's bands with spin–orbit coupling and without rVV10", "program": "The DFT code and BoltzTraP2 26.3.1", "known_error": "In our only tests with gaps over 1 eV in r²SCAN, on three oxides and TiCoSb, whose gaps reach 2.2 eV, it fell short of all 14 measured coefficients, typically by a third. Our checks add no k-points between the lines that a note describes, so a value can occasionally be off by several times what they show, above all where many bands cross near an edge, as in a supercell."}, "notes": ["Each mass is that of one parabolic band with as many holes and the same conductivity or Seebeck coefficient.", "While one sign of carrier conducts, the coefficient depends on how the relaxation time changes with energy, and not on its length. The second set of values has scattering in proportion to the density of states, which in doped crystals missed measurements by more, nearly always falling short, and sometimes had the wrong sign.", "Doping only moves the Fermi level in the static crystal's bands, which is crude at 10²¹ per cm³. Phonon drag and polarons are left out, and whether the crystal can be so doped or so heated isn't calculated.", "The remaining notes are on the crystal's structure and ground state.", "r²SCAN binds monovalent Cu in halides too weakly against divalent Cu and the metal, by 0.3 to 0.5 eV for each Cu atom in our tests against measurement. So it makes the real CuCl, CuBr and CuI unstable, and halides with less Cu too stable.", "r²SCAN+rVV10 puts Cu's and Ag's filled d levels too high, so such a compound's gap is typically 1 to 2 eV too narrow, and can close."], "caution": "Some of these results are doubtful; see the notes after them.", "structure": {"cell": {"a": 12.412, "b": 4.136, "c": 12.903}, "sites": [["Rb", "4c", 0.0141, 0.25, 0.1727], ["Rb", "4c", 0.1718, 0.25, 0.5273], ["Cu", "4c", 0.2559, 0.25, 0.8088], ["Cl", "4c", 0.1401, 0.25, 0.9501], ["Cl", "4c", 0.274, 0.25, 0.2223], ["Cl", "4c", 0.4353, 0.25, 0.8607]], "relaxed_in": "r²SCAN+rVV10", "starting_structure": "a calculated one from the Materials Project"}, "values": {"net_doping_per_cm3": [1e+18, 1e+19, 1e+20, 1e+21], "seebeck_coefficient_microvolt_per_K": {"300 K": [759, 560, 361, 158], "600 K": [813, 614, 416, 218], "900 K": [851, 653, 454, 257]}, "seebeck_coefficient_with_scattering_by_density_of_states_microvolt_per_K": {"300 K": [769, 570, 371, 162], "600 K": [796, 598, 399, 196], "900 K": [832, 633, 435, 236]}, "seebeck_coefficient_by_axis_microvolt_per_K": {"a": {"300 K": [680, 482, 282, 75], "600 K": [770, 572, 374, 188], "900 K": [836, 638, 440, 250]}, "b": {"300 K": [759, 561, 362, 158], "600 K": [813, 615, 416, 218], "900 K": [851, 653, 454, 257]}, "c": {"300 K": [741, 543, 345, 157], "600 K": [null, null, null, null], "900 K": [null, null, null, null]}}, "conductivity_over_relaxation_time_1e18_per_ohm_m_s": {"300 K": [0.004, 0.04, 0.4, 3.8], "600 K": [0.0032, 0.031, 0.31, 3.0], "900 K": [0.0025, 0.025, 0.25, 2.4]}, "conductivity_over_relaxation_time_by_axis_1e18_per_ohm_m_s": {"a": {"300 K": [9e-05, 0.0009, 0.0086, 0.054], "600 K": [4.2e-05, 0.00042, 0.0041, 0.034], "900 K": [2.9e-05, 0.00029, 0.0029, 0.026]}, "b": {"300 K": [0.012, 0.12, 1.2, 11], "600 K": [0.0093, 0.093, 0.93, 8.8], "900 K": [0.0073, 0.073, 0.73, 7.0]}, "c": {"300 K": [0.00012, 0.0012, 0.011, 0.098], "600 K": [null, null, null, null], "900 K": [null, null, null, null]}}, "fermi_level_below_the_valence_band_top_eV": {"300 K": [-0.18, -0.12, -0.06, 0.01], "600 K": [-0.4, -0.28, -0.16, -0.03], "900 K": [-0.64, -0.46, -0.28, -0.1]}, "conductivity_mass_in_electron_masses": {"300 K": [7.0, 7.0, 7.0, 7.4], "600 K": [8.9, 8.9, 9.0, 9.5], "900 K": [11, 11, 11, 12]}, "seebeck_mass_in_electron_masses": {"300 K": [7.8, 7.8, 7.7, 6.6], "600 K": [5.9, 5.9, 5.9, 5.6], "900 K": [5.3, 5.3, 5.3, 5.2]}, "highest_power_factor_over_relaxation_time_1e10_W_per_m_K2_s": {"300 K": 9.9, "600 K": 14, "900 K": 16}, "doping_at_that_power_factor_per_cm3": {"300 K": 7e+20, "600 K": 1e+21, "900 K": 1e+21}, "seebeck_coefficient_at_that_power_factor_microvolt_per_K": {"300 K": 186, "600 K": 218, "900 K": 257}, "gap_of_these_bands_eV": 2.5}, "ground_state": {"method": "r²SCAN+rVV10", "program": "dft", "energy_above_hull_meV_per_atom": 5, "magnetic_order": "none"}, "notes_on_the_results": {"notes": ["The holes are so heavy that they may hop rather than move in bands, which the calculation assumes.", "The bands have a gap of 2.50 eV, against a gap of 2.54 eV without spin–orbit coupling.", "The sums count the calculated bands' states within 1.2 eV of the band edges, with BoltzTraP2's limit on the Fermi function's argument (fd._FD_XMAX) set to 60. For the second set, our script finds the mean squared velocity at each energy in bins of 0.005 meV, on up to eight randomly shifted k-meshes.", "BoltzTraP2 interpolated the bands from 196 k-points that symmetry leaves distinct, and misses further points near the edges by about 1 meV. The crystal's lattice planes lie up to 12.9 Å apart, so each k-point near a band edge was put on a line of 12 across the zone, at right angles to those planes. As a check, the sums were repeated with lines of half as many, and with a Fourier series that is smoother from one line to the next, each time with other random shifts. That changes the given tables of Seebeck coefficients and conductivities by 4% or less, with a coefficient's size taken as at least 86 μV/K and at most 500. Any that it changes by over 5%, or doesn't give, is null, as is an axis's coefficient wherever its conductivity is. So is any mass or power factor that rests on one, or itself changes by over 10%, or whose best doping isn't settled.", "The values without an axis are for grains of all orientations side by side. It can conduct under 5% as well along a and along c as it does at best, so the coefficient there is of little use.", "The highest power factor is sought among the dopings of 10¹⁷ to 10²¹ per cm³ that give the coefficient the carriers' own sign, and leave the Fermi level within 0.5 eV of the gap. At 600 and 900 K it is still rising at one of those limits."]}, "run_times": {"this_property": ["r²SCAN single point (24 atoms, 20 k-points): 19 s on 4 vCPUs (AMD EPYC).", "r²SCAN single point (24 atoms, 81 k-points): 14 s on 16 vCPUs (AMD EPYC).", "r²SCAN single point with band energies (24 atoms, 20 k-points, bands at 54 k-points): 26 s on 16 vCPUs (AMD EPYC).", "r²SCAN single point with band energies (24 atoms, 20 k-points, bands at 4 k-points): 21 s on 4 vCPUs (AMD EPYC).", "r²SCAN+SOC single point with band energies, 3 runs (24 atoms, 20 k-points): from 51 s (bands at 20 k-points) to 1.7 min (bands at 55 k-points) on 16 vCPUs (Intel Xeon), summing to 3.6 min.", "r²SCAN+SOC single point with band energies (24 atoms, 20 k-points, bands at 112 k-points): 4.8 min on 16 vCPUs (Intel Xeon).", "BoltzTraP2, band interpolation and Boltzmann transport, 3 runs (24 atoms, 24 bands): from 17 s (196 irreducible k-points) to 24 s (148 irreducible k-points) on 4 vCPUs (AMD EPYC), summing to 58 s.", "Together these used 2.5 vCPU-hours."]}}